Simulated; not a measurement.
{"formula": "CsErMnCl6", "space_group": "P312", "property": "effective masses", "method": {"name": "r²SCAN+U+rVV10 without spin–orbit coupling or phonons, as the bare bands' conductivity masses, averaged over each edge's carriers at 300 K", "program": "Our DFT code and BoltzTraP2 26.3.1"}, "notes": ["A carrier's mass is the harmonic mean over directions.", "The distance to the next band is the least at one k-point, among the states within 0.1 eV of the edge.", "A density-of-states mass is that of one band with both spins which would hold as many carriers.", "Real 4f levels, which are left out, can lie within the gap, and then take the place of a band edge.", "The moments are held in their order, which a real crystal may have lost at 300 K. Another order, even of nearly the same energy, can halve or double a heavy mass.", "These masses can depend strongly on the U, and with the same U two codes differed by a quarter in one of our tests. Real carriers in such a crystal may hop as small polarons, which are left out.", "Coordinates of k are in the reciprocal axes of the conventional cell.", "The remaining notes are on the crystal's structure and ground state.", "Er is calculated as trivalent, with its 4f electrons held in the core, so their moment and levels are left out. Its PAW file is pslibrary's, regenerated with an added f projector that was set by agreement with VASP.", "In our tests on five chlorides and bromides, the gap in r²SCAN with a U was up to 1.5 eV too narrow.", "r²SCAN+U+rVV10 can choose the wrong magnetic order, or give one to a crystal that really has none."], "caution": "Some of these results are doubtful; see the notes after them.", "values": {"electron_mass_mₑ": 5.9, "electron_masses_by_direction_mₑ": {"in the ab plane": 4.3, "along c": 22}, "electron_density_of_states_mass_mₑ": 8.0, "effective_density_of_conduction_states_at_300_K_per_cm3": 5.7e+20, "conduction_bottom_at": "M", "distance_to_the_next_conduction_band_of_its_spin_eV": 0.0, "distance_to_the_conduction_bottom_of_the_other_spin_eV": 0.11, "hole_mass_mₑ": 12, "hole_masses_by_direction_mₑ": {"in the ab plane": 9.9, "along c": 18}, "hole_density_of_states_mass_mₑ": 9.9, "effective_density_of_valence_states_at_300_K_per_cm3": 7.8e+20, "valence_top_at": "near k = (0, 0, 0.1)", "distance_to_the_next_valence_band_of_its_spin_eV": 0.0, "distance_to_the_valence_top_of_the_other_spin_eV": 1.05}, "structure": {"cell": {"a": 6.681, "c": 7.68}, "sites": [["Cs", "1a", 0, 0, 0], ["Er", "1d", "1/3", "2/3", 0.5], ["Mn", "1f", "2/3", "1/3", 0.5], ["Cl", "6l", 0.3763, 0.0071, 0.3069]], "relaxed_in": "r²SCAN+U+rVV10 (U = 1.7 eV on Mn)", "starting_structure": "a calculated one from the Alexandria database"}, "ground_state": {"method": "r²SCAN+U+rVV10", "program": "our DFT code", "energy_above_hull_meV_per_atom": 37, "magnetic_order_without_4f_moments": "ferromagnetic", "kind_of_order_is_decided_in_this_method": false}, "notes_on_the_results": {"notes": ["The remaining notes are on the crystal's structure and ground state.", "The magnetic order is undecided, since the lowest states are too close to rank with confidence.", "The gap depends on the order: in r²SCAN+U+rVV10 and on the same k-points, another state, with opposed spins and no net moment, has a gap that is 0.08 eV wider."], "on_the_method": {"known_error": "We have no test on magnets or on bands as narrow as its electrons' and holes', whose masses depend strongly on the functional and the U, and whose real carriers often hop as small polarons."}}, "run_times": {"this_property": ["Our DFT code, r²SCAN+U+rVV10 single point with band energies, 6 runs (9 atoms, 192 k-points, spin-polarised): from 15 s (bands at 1 k-point) to 69 s (bands at 320 k-points) on 16 vCPUs (Intel Xeon), summing to 3.7 min.", "BoltzTraP2, band interpolation and Boltzmann transport (9 atoms, 6 bands, 267 irreducible k-points): 6 s on 4 vCPUs (AMD EPYC).", "Together these used 59 vCPU-minutes."]}}